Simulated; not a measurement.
{"formula": "Y3Se2", "space_group": "R-3m", "property": "plasma frequency and Fermi velocity", "method": {"name": "r²SCAN+rVV10", "program": "The DFT code and BoltzTraP2 26.3.1", "known_error": "In our tests on 28 metals, its plasma frequencies missed the measured ones by 13% in the median and were mostly too high, most of all in the magnets Fe and FeSn, at 1.7 and 2.6 times the measured."}, "notes": ["BoltzTraP2 interpolated the bands from 198 irreducible k-points. The sums over the Fermi surface are at 300 K, without spin–orbit coupling. The plasma frequency is Drude's, unscreened. All electrons are taken to have one mean free path λ, which isn't calculated. Correlations that make electrons heavier are left out.", "These are the figures of the magnetic order that is given, and can change much with that order."], "caution": "The crystal's structure or ground state is in some doubt; see the notes after the results.", "values": {"plasma_frequency_eV": 2.71, "rms_fermi_velocity_1e5_m_per_s": 3.97, "resistivity_times_mean_free_path_1e-16_ohm_m2": 29.8, "lowest_plasma_frequency_eV": 2.65, "highest_plasma_frequency_eV": 2.83, "resistivity_times_mean_free_path_along_best_axis_1e-16_ohm_m2": 29.3, "resistivity_times_mean_free_path_along_worst_axis_1e-16_ohm_m2": 30.8, "spin_polarisation_of_current_percent": 32}, "structure": {"cell": {"a": 3.922, "c": 29.542}, "sites": [["Y", "3a", 0, 0, 0], ["Y", "6c", 0, 0, 0.214], ["Se", "6c", 0, 0, 0.3918]], "relaxed_in": "r²SCAN+rVV10", "starting_structure": "a calculated one from the Alexandria database"}, "ground_state": {"method": "r²SCAN+rVV10", "program": "dft", "energy_above_hull_meV_per_atom": 0, "magnetic_order": "ferromagnetic"}, "notes_on_the_results": {"notes": ["The plasma frequency is 2.65 eV in the ab plane and 2.83 along c, with a root mean square of 2.71.", "The resistivity times λ is 29.3 × 10⁻¹⁶ Ω m² in the ab plane and 30.8 along c, with a harmonic mean of 29.8.", "The mean plasma frequency is 2.21 eV for the majority spin and 1.58 eV for the minority spin, which add in squares. In these sums the two spins have 0.15 and 0.32 states per eV and atom, with root-mean-square velocities of 5.66 and 2.82 × 10⁵ m/s. With one relaxation time, the current's spin polarisation is 32%, in favour of the majority spin.", "The remaining notes are on the crystal's structure and ground state.", "DFT often gives a metal weak moments that the real one lacks, so this one's may not be real."]}, "run_times": {"this_property": ["r²SCAN+rVV10 single point with band energies, 3 runs (5 atoms, 784 k-points, spin-polarised): from 12 s (bands at 72 k-points) to 23 s (bands at 198 k-points) on 16 vCPUs (AMD EPYC), summing to 50 s.", "BoltzTraP2, band interpolation and Boltzmann transport, 2 runs (5 atoms, 6 bands): 5 s (72 irreducible k-points) and 5 s (198 irreducible k-points) on 4 vCPUs (Intel Xeon).", "Together these used 14 vCPU-minutes."]}}